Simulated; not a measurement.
{"formula": "Na2LiGaAs2", "space_group": "Cmce", "property": "band gap under pressure", "method": {"name": "r²SCAN, from cells of slightly less and more volume with the shape and atoms relaxed, at 0 K", "program": "dft", "known_error": "In our tests of r²SCAN on nine mostly stiff crystals without moments, the gap's dE/d ln V was on average 1.0 eV from the measured one and its dE/dP 7 meV per GPa, though a soft crystal's error per GPa can be many times that."}, "notes": ["The remaining notes are on the crystal's structure and ground state.", "The gap in r²SCAN is typically 20 to 30% too narrow, by our tests."], "values": {"gap_slope_with_pressure_meV_per_GPa": 104, "gap_slope_with_log_volume_eV": -3.87, "least_direct_gap_slope_with_log_volume_eV": -3.87, "hydrostatic_bulk_modulus_GPa": 37.1}, "structure": {"cell": {"a": 12.007, "b": 13.967, "c": 5.879}, "sites": [["Na", "8e", 0.25, 0.1774, 0.25], ["Na", "8f", 0, 0.1758, 0.7204], ["Li", "8d", 0.3805, 0, 0], ["Ga", "8d", 0.1317, 0, 0], ["As", "8e", 0.25, 0.3931, 0.25], ["As", "8f", 0, 0.1065, 0.2176]], "relaxed_in": "r²SCAN", "starting_structure": "a measured one from the Crystallography Open Database"}, "ground_state": {"method": "r²SCAN", "program": "dft", "energy_above_hull_meV_per_atom": 0, "band_gap_eV": 1.33, "magnetic_order": "none"}, "notes_on_the_results": {"notes": ["With 2% less and more volume (steps of 0.02 in ln V), and the shape and atoms relaxed, the pressure changes by +0.78 and −0.71 GPa, which is a bulk modulus of 37.1 GPa. Each 1% of volume changes a by 0.33%, b by 0.37% and c by 0.30%.", "The r²SCAN gap changes by +78 meV when squeezed and by −77 meV when stretched, so dE/d ln V is −3.87 eV and dE/dP is 104.3 meV per GPa.", "The gap stays direct, so the least direct gap has nearly the same slope."]}, "run_times": {"this_property": ["r²SCAN relaxation in a fixed cell, 6 runs (24 atoms, 72 k-points): from 15 s (2 steps) to 23 s (4 steps) on 16 vCPUs (AMD EPYC), summing to 2.0 min.", "r²SCAN single point with band energies, 3 runs (24 atoms, 24 k-points, bands at 21 k-points): 10 to 11 s each on 16 vCPUs (AMD EPYC), summing to 31 s.", "Together these used 41 vCPU-minutes."]}}